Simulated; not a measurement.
{"formula": "SrLaAl3O7", "space_group": "Cmm2", "property": "electronic permittivity and Born charges", "method": {"name": "HSE06 perturbation theory, with the ions held, on the structure from r²SCAN", "program": "dft", "known_error": "In our tests of HSE06 on 19 crystals without moments, the electronic permittivity was typically 2% from the measured one, and at worst 35% too low."}, "notes": ["The indices and the reflectance, at normal incidence, hold well below the gap and above the vibrations, and the polarisability is by Clausius and Mossotti's relation. A single permittivity is a mean over directions, and the single index and the reflectance follow from the mean electronic permittivity. The principal indices are listed lowest first, and the birefringence is their spread.", "Tensors have x along a and y in the plane of a and b, and a Born tensor is that of the atom at its site's listed position, with a row for each direction of the field. An element's sites are numbered in the structure's order.", "The structure's stability wasn't tested in HSE06.", "The remaining notes are on the crystal's structure and ground state.", "The gap in r²SCAN is typically 20 to 30% too narrow, by our tests."], "values": {"electronic_permittivity": 2.99, "refractive_index": 1.73, "principal_refractive_indices": [1.714, 1.729, 1.748], "birefringence": 0.034, "reflectance_below_the_gap": 0.072, "electronic_polarisability_Å3_per_formula_unit": 15.5, "electronic_permittivity_tensor": [[2.94, 0, 0], [0, 3.06, 0], [0, 0, 2.99]], "born_charges_e": [{"site": "Sr", "mean": 2.48, "tensor": [[2.73, 0, -0.12], [0, 2.36, 0], [-0.17, 0, 2.34]]}, {"site": "La", "mean": 3.86, "tensor": [[3.21, 0, 0], [0, 4.5, -0.03], [0, 0, 3.87]]}, {"site": "Al1", "mean": 2.68, "tensor": [[3.0, -0.16, 0], [-0.27, 2.64, 0], [0, 0, 2.39]]}, {"site": "Al2", "mean": 2.46, "tensor": [[2.24, 0, -0.16], [0, 2.42, 0], [0.1, 0, 2.71]]}, {"site": "Al3", "mean": 2.49, "tensor": [[2.3, 0, 0], [0, 2.5, 0.13], [0, -0.04, 2.68]]}, {"site": "O1", "mean": -1.97, "tensor": [[-1.57, 0, 0], [0, -2.48, 0], [0, 0, -1.87]]}, {"site": "O2", "mean": -2.05, "tensor": [[-2.05, 0, 0], [0, -1.92, 0], [0, 0, -2.19]]}, {"site": "O3", "mean": -2.08, "tensor": [[-2.0, 0, 0.23], [0, -2.02, 0], [0.25, 0, -2.24]]}, {"site": "O4", "mean": -2.11, "tensor": [[-1.59, 0, 0], [0, -2.46, -0.36], [0, -0.37, -2.29]]}, {"site": "O5", "mean": -1.97, "tensor": [[-2.19, 0.02, -0.34], [0.03, -1.79, 0.22], [-0.34, 0.21, -1.92]]}, {"site": "O6", "mean": -1.91, "tensor": [[-1.86, 0.2, 0.02], [0.21, -2.07, -0.15], [0.1, -0.19, -1.8]]}]}, "structure": {"cell": {"a": 11.126, "b": 11.202, "c": 5.23}, "sites": [["Sr", "4d", 0.161, 0, 0], ["La", "4e", 0, 0.3363, 0.0176], ["Al", "4c", 0.25, 0.25, 0.5092], ["Al", "4d", 0.357, 0, 0.547], ["Al", "4e", 0, 0.1431, 0.4715], ["O", "2a", 0, 0, 0.3463], ["O", "2b", 0, 0.5, 0.6904], ["O", "4d", 0.3664, 0, 0.215], ["O", "4e", 0, 0.1496, 0.8021], ["O", "8f", 0.1238, 0.2134, 0.3189], ["O", "8f", 0.2082, 0.3742, 0.6951]], "relaxed_in": "r²SCAN", "starting_structure": "a calculated one from the Materials Project"}, "ground_state": {"method": "r²SCAN", "program": "dft", "energy_above_hull_meV_per_atom": 2, "magnetic_order": "none"}, "run_times": {"this_property": ["HSE06 single point (24 atoms, 8 k-points): 14 s on 16 vCPUs (AMD EPYC).", "HSE06 DFPT permittivity and Born charges with their ground state (24 atoms, 8 k-points, further k-points of its own for the field's response): 41 s on 16 vCPUs (AMD EPYC).", "Together these used 15 vCPU-minutes."]}}